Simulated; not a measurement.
{"formula": "Mg5Ir4Sn", "space_group": "C2/m", "property": "Mössbauer parameters", "of": {"nucleus": "193Ir"}, "method": {"name": "r²SCAN", "program": "dft", "known_error": "These runs use's own PAW data, which differ from the ground state's."}, "notes": ["Spin–orbit coupling is left out, which can move the gradients at and beside Ir and Sn. In our tests it moved some heavy elements' by next to nothing, and Bi's in Bi₂Se₃ by over half.", "Where the asymmetry is near 1, the signs and Vzz's axis say little."], "structure": {"cell": {"a": 13.757, "b": 4.411, "c": 5.503, "beta": 108.2}, "sites": [["Mg", "2a", 0, 0, 0], ["Mg", "4i", 0.2099, 0, 0.3087], ["Mg", "4i", 0.3887, 0, 0.1027], ["Ir", "4i", 0.1975, 0, 0.7936], ["Ir", "4i", 0.4066, 0, 0.6197], ["Sn", "2c", 0, 0, 0.5]], "relaxed_in": "r²SCAN", "starting_structure": "a calculated one from the Alexandria database"}, "values": {"sites": {"Ir1": {"isomer_shift_mm_per_s": -0.37, "quadrupole_splitting_mm_per_s": -0.39, "Vzz_1e21_V_per_m2": -2.51, "asymmetry": 0.24, "Vzz_axis": "at 31° to its shortest bond (to Mg)"}, "Ir2": {"isomer_shift_mm_per_s": -0.44, "quadrupole_splitting_mm_per_s": -1.08, "Vzz_1e21_V_per_m2": -6.19, "asymmetry": 0.93, "Vzz_axis": "along b"}}, "mean_isomer_shift_mm_per_s": -0.41}, "ground_state": {"method": "r²SCAN", "program": "dft", "energy_above_hull_meV_per_atom": 87, "magnetic_order": "none"}, "notes_on_the_results": {"notes": ["The parameters are for atoms at rest. Velocities are for the γ ray of 73 keV. The splitting has the sign of eQVzz, for the ground level's tabulated quadrupole moment Q of +751 mb (Stone, IAEA, INDC(NDS)-0833, 2021). A site's number counts its element's sites in the structure's order.", "By Löwdin's projections in the DFT code, Ir1's d orbitals hold 8.60 electrons, and dxy + dx²−y² − (dxz + dyz)/2 − dz² is +0.09, with z along the axis of Vzz; Ir2's d orbitals hold 8.57 electrons, and dxy + dx²−y² − (dxz + dyz)/2 − dz² is +0.05, with z along the axis of Vzz. These counts move charge from anions to cations, so they compare only between sites with like neighbours, and to about 0.03 electron. A positive imbalance makes Vzz more positive, but uneven p orbitals, which aren't counted, often outweigh it.", "The isomer shift is against Ir metal, from the density at the nucleus by a straight line that is fitted to the measured shifts of 7 sites. So few sites make the known error itself unsure, and five of them are complex ions, which we calculated in salts of our own choice."]}, "run_times": {"this_property": ["r²SCAN single point with electric field gradients (10 atoms, 2,646 k-points): 54 s on 16 vCPUs (Intel Xeon).", "r²SCAN single point with electric field gradients on a coarser k-mesh as a check (10 atoms, 1,296 k-points): 4.1 min on 4 vCPUs (Intel Xeon).", "r²SCAN single point (10 atoms, 576 k-points): 12 s on 16 vCPUs (AMD EPYC).", "Together these used 34 vCPU-minutes."]}}